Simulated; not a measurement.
{"formula": "Ga4GeSb2Te", "space_group": "I-42m", "property": "lattice thermal conductivity", "of": {"temperature_K": 600}, "method": {"name": "the phonons' Boltzmann equation with three-phonon, four-phonon and isotope scattering, and wave-like tunnelling between branches, on forces from r²SCAN+rVV10", "program": "The DFT code, phono3py 4.13 and FourPhonon 1.3, with our own scripts for the force constants", "known_error": "In our test of r²SCAN near 300 K on 44 crystals that are bonded in three dimensions, it lay typically 13% above single crystals' measured values and 50% above polycrystals', and one in ten was off by a factor of 2."}, "notes": ["The crystal is taken as perfectly ordered, and any mixing of its elements on one kind of site, as in a solid solution, would usually lower the conductivity, and greatly if their masses differ widely.", "The conductivity is a mean over directions, for the perfect lattice as it is at 0 K, whether or not that survives to this temperature.", "The force constants were fitted to the forces in 140 randomly displaced supercells, with Born charges found by perturbation theory with r²SCAN.", "The strongest bonds set the cubic forces' share, which says little of a loosely held atom.", "The carriers' medians are weighted by the heat that each mode carries, and that of the free path needn't be the product of the other two. These medians follow whichever modes still carry the heat, so more scattering can raise them.", "Branches are counted from the lowest at each wavevector.", "The phonons' mesh has 1,210 wavevectors, and a listed mode's share of the heat is that of all its equivalent wavevectors together. The modes nearest Γ also stand for the longer waves that the mesh misses, so their shares, and those of the lowest frequencies, depend on the mesh. The four-phonon rates are sampled at random, so the lifetime and share of a mode that is scattered mostly that way can be far off.", "Tunnelling between branches is in the conductivity, and is left out of the shares of the heat and of the medians.", "The grains' walls are taken to scatter every phonon. The values by axis within one grain have the bulk crystal's tunnelling.", "Wavevectors q are in the reciprocal axes of the conventional cell.", "The values leave out spin–orbit coupling.", "The remaining notes are on the crystal's structure and ground state.", "The ground state's two gaps alone don't show whether spin–orbit coupling has inverted the bands.", "Without spin–orbit coupling, a narrow gap in r²SCAN+rVV10 of a compound of Sb, Te, Hg or Tl can be too wide as well as too narrow.", "With spin–orbit coupling a gap in r²SCAN+rVV10 is usually too narrow, unless the bands are inverted, so it needn't be nearer the real one than the gap without."], "caution": "Some of these results are doubtful; see the notes after them.", "structure": {"cell": {"a": 6.022, "c": 12.047}, "sites": [["Ga", "8i", 0.228, 0.228, 0.1223], ["Ge", "2a", 0, 0, 0], ["Sb", "4d", 0, 0.5, 0.25], ["Te", "2b", 0, 0, 0.5]], "relaxed_in": "r²SCAN+rVV10", "starting_structure": "a calculated one, made by putting other elements into a structure from the Materials Project or the Crystallography Open Database and relaxing it with the learned potential PET-OMat"}, "values": {"conductivity_W_per_m_K": 6.0, "conductivity_by_axis_W_per_m_K": {"a": 6.2, "b": 6.2, "c": 5.6}, "isotopically_pure_conductivity_W_per_m_K": 6.1, "conductivity_in_100_nm_grains_W_per_m_K": 3.4, "conductivity_by_axis_within_one_100_nm_grain_W_per_m_K": {"a": 3.6, "b": 3.6, "c": 3.0}, "frequency_below_which_heat_is_carried_in_100_nm_grains_cm-1": {"50%": 57, "90%": 100}, "percent_of_heat_by_the_lowest_three_branches_in_100_nm_grains": 52, "lattice_thermal_diffusivity_mm2_per_s": 4.0, "isochoric_heat_capacity_MJ_per_m3_K": 1.5, "heat_carriers": {"median_free_path_nm": 56, "median_speed_km_per_s": 2.1, "median_lifetime_ps": 22, "percent_of_heat_capacity_that_carries_half_the_heat": 1.2}, "frequency_below_which_heat_is_carried_cm-1": {"50%": 40, "90%": 84}, "percent_of_heat_by_frequency_cm-1": {"0 to 20": 17, "20 to 40": 33, "40 to 60": 21, "60 to 80": 17, "80 to 100": 6, "100 to 120": 3, "over 120": 3}, "percent_of_heat_by_branch": {"1": 29, "2": 20, "3": 22, "4": 3, "5": 5, "6": 6, "7 to 24": 17}, "modes_that_carry_the_most_heat": [{"branch": 3, "at": "q = (1/11, 0, 0)", "equivalent_wavevectors": 4, "frequency_cm-1": 20, "speed_km_per_s": 4.0, "lifetime_ps": 220, "percent_of_heat": 6.6}, {"branch": 1, "at": "q = (1/11, 0, 1/5)", "equivalent_wavevectors": 8, "frequency_cm-1": 15, "speed_km_per_s": 2.0, "lifetime_ps": 270, "percent_of_heat": 3.5}, {"branch": 3, "at": "q = (0, 0, 1/5)", "equivalent_wavevectors": 2, "frequency_cm-1": 22, "speed_km_per_s": 4.0, "lifetime_ps": 200, "percent_of_heat": 3.5}, {"branch": 1, "at": "q = (1/11, 0, 0)", "equivalent_wavevectors": 4, "frequency_cm-1": 13, "speed_km_per_s": 2.6, "lifetime_ps": 220, "percent_of_heat": 2.8}, {"branch": 2, "at": "q = (1/11, 0, 1/5)", "equivalent_wavevectors": 8, "frequency_cm-1": 20, "speed_km_per_s": 2.6, "lifetime_ps": 97, "percent_of_heat": 2.4}, {"branch": 2, "at": "q = (1/11, 1/11, 1/5)", "equivalent_wavevectors": 8, "frequency_cm-1": 20, "speed_km_per_s": 2.0, "lifetime_ps": 170, "percent_of_heat": 2.1}, {"branch": 1, "at": "q = (1/11, 1/11, 0)", "equivalent_wavevectors": 4, "frequency_cm-1": 13, "speed_km_per_s": 1.9, "lifetime_ps": 320, "percent_of_heat": 1.9}, {"branch": 1, "at": "q = (1/11, 1/11, 1/5)", "equivalent_wavevectors": 8, "frequency_cm-1": 19, "speed_km_per_s": 2.0, "lifetime_ps": 140, "percent_of_heat": 1.7}], "heat_capacity_weighted_anharmonic_linewidth_percent_of_frequency": 1.9, "cubic_forces_at_classical_thermal_displacements_percent_of_harmonic": 25, "four_phonon_percent_of_heat_carrying_phonons_scattering": 20, "tunnelling_percent_of_conductivity": 2}, "ground_state": {"method": "r²SCAN+rVV10", "program": "dft", "energy_above_hull_meV_per_atom": 5, "magnetic_order": "none"}, "notes_on_the_results": {"notes": ["The conductivity would be 27% higher without four-phonon scattering, and unchanged in the relaxation-time approximation.", "Our own correction for the longest sound waves, which phono3py's mesh samples poorly, gives 12% of the conductivity.", "Tunnelling isn't calculated again for the mean values without four-phonon scattering, with one isotope of each element and in grains, but is held at 0.15 W/(m K).", "By the fitted force constants, the lowest optical mode at Γ is 56 cm⁻¹, moving the atoms mostly perpendicular to c, with 47% of its kinetic energy on Ga, 26% on Sb and 20% on Te; and the lowest mode of the waves that double the cell, at q = (1/2, 1/2, 0), is 39 cm⁻¹, moving the atoms mostly perpendicular to c, with 61% of its kinetic energy on Sb and 39% on Ga. Under 40 cm⁻¹ the fit can be off by tens of cm⁻¹, and can hide a weak instability.", "A separate calculation of its harmonic spectrum, by frozen waves, found no imaginary mode at its own wavevectors."]}, "run_times": {"this_property": ["Drawing of randomly displaced supercells: 1 s on 4 vCPUs (AMD EPYC).", "r²SCAN+rVV10 single point, 140 runs: from 5 s (24 atoms, 12 k-points) to 27 s (40 atoms, 12 k-points) on 16 vCPUs (AMD EPYC), summing to 27 min.", "r²SCAN+rVV10 single point, 4 runs (24 atoms, 9 k-points): 19 to 25 s each on 4 vCPUs (AMD EPYC), summing to 88 s.", "r²SCAN DFPT permittivity and Born charges with their ground state (8 atoms, 200 k-points, further k-points of its own for the field's response): 1.9 min on 4 vCPUs (AMD EPYC 9R05).", "phono3py and FourPhonon, phonon Boltzmann transport with three-phonon scattering and randomly sampled four-phonon processes, after a fit of force constants to given forces (8 atoms, 1,210 three-phonon q-points): 2.5 min on 16 vCPUs (AMD EPYC).", "Together these used 8.2 vCPU-hours."]}}